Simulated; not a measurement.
{"title": "Next cycle's ligand exchange, on α-cristobalite SiO₂(101) with 4.9 single silanols per nm²: first InMe₃ binds at O–H and loses Me as CH₄; then H₂O replaces the grafted group's Me with OH, releasing CH₄ (twice); and in this step ZnEt₂ binds at the grafted group's O–H and loses Et as C₂H₆", "sort": "next cycle's ligand exchange", "process": "Steps of this sort occur in a precursor's half-cycle of atomic layer deposition. These molecules and this surface are one of many combinations that were calculated for comparison, and need not be a working process.", "equation": "In–O–H* + ZnEt₂ → In–O–ZnEt* + C₂H₆", "notation": "A star marks what is bound to the surface. The atoms before a grafted atom count the surface's hydrogens that its ligands have taken, and it may be bonded to more. Me is methyl and Et is ethyl.", "surface": "α-cristobalite SiO₂(101) with 4.9 single silanols per nm², carrying the product of O–H* + InMe₃ → O–InMe₂* + CH₄, and then of O–InMe₂* + H₂O → O–InMe(OH)* + CH₄, and then of O–InMe(OH)* + H₂O → O–In(OH)₂* + CH₄. Its In atom is bonded to one O and one OH of the face's own", "molecules": ["InMe₃, trimethylindium (TMIn)", "H₂O, water", "ZnEt₂, diethylzinc (DEZ)", "C₂H₆, ethane"], "series": [{"series": "on α-cristobalite SiO₂(101) with 4.9 single silanols per nm², at a grafted M–OH: ZnEt₂ binds at O–H and loses Et as C₂H₆", "what_changes": "the hydroxide or amide that is grafted beneath", "here": "In(OH)₂"}], "method": {"slab": "The slab was cut from the bulk crystal, with two sheets of tetrahedra. Its lowest layers are held at the bulk's places, and their cut bonds are capped with H. Its top was annealed with the learned potential PET-MAD-S 1.6, and r²SCAN+rVV10 then chose among several forms. The cell has r²SCAN+rVV10's own lattice constants. For this record DFT relaxed all but the 40 held atoms of the slab's 116 (InSi₃₂H₁₇O₆₆), in a periodic cell of 12.86 by 12.86 Å at 99° (1.63 nm²) that is 25 Å high. Any DFT that went into making the slab beforehand, as for its lattice constants, was done in our DFT code, another plane-wave PAW code.", "dft": "Plane-wave PAW DFT in VASP 6.6.1, with a cutoff of 500 eV, the Γ point alone, Gaussian smearing of 0.01 eV and a dipole correction. Each gas is one molecule in a box, at the same cutoff. The PAW datasets are VASP's C_GW_new, H_GW, In_d, O_GW_new, Si and Zn_GW, whose projectors are applied in real space on slabs. Structures were converged on r²SCAN+rVV10's own forces, to 0.03 eV/Å unless a doubt says otherwise, by our optimiser, in which a learned potential only chooses the next point. Each energy is then a single point from a fresh start, with its total moment held at a whole number. Where a closed shell on a slab had orbitals that polarise easily, or a narrow gap, a start with opposed moments was tried too, and a triplet if that won, if the gap was narrow or, in r²SCAN+rVV10, if one atom had filled and empty levels close together. A molecule with a small gap was tried at other total moments. Other methods began from r²SCAN+rVV10's moments, and on a slab kept an open shell's total. The lowest state is given, and that search can miss a lower one. The values in HSE06-D3(BJ), rev-vdW-DF2 and RPBE are such single points on r²SCAN+rVV10's structures, and not those methods' own minima or saddles. RPBE has no dispersion term, so can put a state that dispersion binds, as it does a large adsorbed molecule, far too high. Short launches in RPBE start each run, seed its spins, and print the charges of r²SCAN+rVV10's orbitals, which they then hold still. Their energies and forces, of which VASP can warn, aren't used.", "search": "Paths were searched with the potential PET-MAD (PET-MAD-S 1.6, learned from r²SCAN without spin), with D3(BJ) added. From 4 choices of reacting atoms it relaxed 286 poses with the bonds half made, tried to climb from 34 of them to saddles, and drove the bonds from 20 other starts, and found 54 paths, repeats included. A second learned potential made 187 further searches for saddles and relaxed 200 poses of the adsorbed gas. 9 of the lowest paths were then tried in DFT. The record gives one that runs downhill from the gas if there is one, and otherwise the lowest, preferring those without side reactions. Each saddle has a negative curvature in DFT, and was followed down on both sides. A lower path, or another reaction altogether, may exist. Any barrier between the gas and the path's start wasn't searched for in DFT.", "zero_point_terms": "They are harmonic, from the vibrations of 20 atoms at and around the reacting bonds, with all the others held. Each is for r²SCAN+rVV10's own states, and needn't suit a method whose value is between others. DFT's are from central differences of 0.03 Å, which soften the turning of an X–H, so that a free H₂'s or HF's reads up to about 200i cm⁻¹. "}, "known_errors": ["This sort of step missed our check against measurements. Against 4 measured apparent activation energies, of silanes with silica's OH and of water with Al–CH₃, with zero-point terms added, r²SCAN+rVV10 was off by 0.27 eV on average (31% of their mean size), and too low in 2. On the same structures the error was 0.26 eV (30%) in HSE06-D3(BJ), 0.28 eV (33%) in rev-vdW-DF2, 0.48 eV (56%) in RPBE. Of 5 differences over 0.3 eV between those cases, r²SCAN+rVV10 had the right sign in 3, and was off by 0.45 eV (55%) on average. One reference was measured in supercritical CO₂, and one is our slope through two measured rates. No barrier of a metal precursor, or on a nitride, was checked. As a rough test of energies, one molecule's ligand exchanges in r²SCAN+rVV10 released this share of a whole cycle's measured heat, which includes the film's condensation: 72% for Al₂O₃. These checks, and any counts of repeated searches, are from calculations in our DFT code, another code. On our DFT code's structures for 81 cases, VASP's barriers and energies differed from that code's by a mean 0.016 eV in r²SCAN+rVV10 (1.4% of their mean size), by 0.009 eV or less in HSE06-D3(BJ) and RPBE (under 1%), and by 0.031 eV in rev-vdW-DF2 (3%). In the 38 quickest of 64 cases that were repeated whole, r²SCAN+rVV10's values differed by a median 0.013 eV (1%). But three of those searches ended with another path or site, and had values up to fourfold, or 1.5 eV, apart.", "In 97 random steps of this kind, searched with one potential, a second search with twice the tries found a path more than 0.1 eV lower, or one with no barrier, in 16, where barriers averaged 0.9 eV. Three slower ones hadn't ended, and neither search can find a mechanism that wasn't among its routes.", "In our DFT code, a finer k-mesh moved barriers and reaction energies by under 0.01 eV on average (under 1%), and by 0.17 eV at most.", "Energies are electronic ones, extrapolated to no smearing, with no zero-point, thermal or entropy terms and no spin–orbit coupling. They hold for this slab and coverage, and the slab's size wasn't varied for this case."], "doubts": ["Some of these results are doubtful; see the notes after them."], "reacting_bonds": {"site_and_mechanism": "at an OH bonded to one In, with that group's own hydrogen", "bonds_to_form": ["H113–C126", "Zn117–O111"], "bonds_to_break": ["O111–H113", "Zn117–C126"]}, "outcome": "One saddle was found on the path.", "values": [{"quantity": "barrier", "definition": "The energy of the saddle less that of the adsorbed complex. The path itself starts 0.06 eV above the latter, and no barrier between those two was calculated.", "eV": {"r²SCAN+rVV10": 0.7, "HSE06-D3(BJ)": 0.77, "rev-vdW-DF2": 0.68, "RPBE": 1.06}, "agreement": "The slab's 3 methods with dispersion span 0.09 eV, or 13% of r²SCAN+rVV10's value.", "zero_point_term_to_add_eV": {"r²SCAN+rVV10": -0.1}}, {"quantity": "saddle's energy from the gas", "definition": "The energy of the saddle less that of the reactants apart. It's negative where the saddle lies below the gas's level.", "eV": {"r²SCAN+rVV10": -0.08, "HSE06-D3(BJ)": 0.01, "rev-vdW-DF2": 0.13, "RPBE": 1.28}, "agreement": "The slab's 3 methods with dispersion disagree on the sign, and span 0.21 eV. RPBE, without dispersion, has the opposite sign to r²SCAN+rVV10.", "zero_point_term_to_add_eV": {"r²SCAN+rVV10": -0.07}}, {"quantity": "reverse barrier", "definition": "The energy of the saddle less that of the path's end.", "eV": {"r²SCAN+rVV10": 1.62, "HSE06-D3(BJ)": 1.66, "rev-vdW-DF2": 1.6, "RPBE": 1.89}, "agreement": "The slab's 3 methods with dispersion span 0.06 eV, or 4% of r²SCAN+rVV10's value.", "zero_point_term_to_add_eV": {"r²SCAN+rVV10": -0.15}}, {"quantity": "largest rise", "definition": "Each method's own largest rise from one state to a later one, between the reactants and the products, among the states that it calculated. In r²SCAN+rVV10 it's from the adsorbed complex to the saddle.", "eV": {"r²SCAN+rVV10": 0.7, "HSE06-D3(BJ)": 0.77, "rev-vdW-DF2": 0.68, "RPBE": 1.28}, "agreement": "The slab's 3 methods with dispersion span 0.09 eV, or 13% of r²SCAN+rVV10's value.", "zero_point_term_to_add_eV": {"r²SCAN+rVV10": -0.1}}, {"quantity": "adsorption energy", "definition": "The energy of the adsorbed complex less that of the reactants apart. It's negative where the gas binds, before it reacts. Only places near the reacting sites were searched.", "eV": {"r²SCAN+rVV10": -0.78, "HSE06-D3(BJ)": -0.76, "rev-vdW-DF2": -0.54, "RPBE": 0.23}, "agreement": "The slab's 3 methods with dispersion agree on the sign, and span 0.24 eV, or 31% of r²SCAN+rVV10's value. RPBE, without dispersion, has the opposite sign to r²SCAN+rVV10.", "zero_point_term_to_add_eV": {"r²SCAN+rVV10": 0.02}}, {"quantity": "reaction energy", "definition": "The energy of the products apart less that of the reactants apart. It's negative where the step releases energy. The surface after was relaxed from this path's end, and may not be in its lowest form.", "eV": {"r²SCAN+rVV10": -1.5, "HSE06-D3(BJ)": -1.44, "rev-vdW-DF2": -1.28, "RPBE": -0.85}, "agreement": "The slab's 3 methods with dispersion agree on the sign, and span 0.22 eV, or 15% of r²SCAN+rVV10's value. RPBE, without dispersion, has the same sign as r²SCAN+rVV10.", "zero_point_term_to_add_eV": {"r²SCAN+rVV10": 0.05}}, {"quantity": "reaction energy to the lowest product found", "definition": "The same equation's energy, to the lowest product of a separate search over sites and conformers, which a learned potential proposed and DFT relaxed. No path to that product was calculated. This case's series take this value. Its route or site, before it relaxed: at an OH on In, with the proton of a neighbour, an OH bonded to one In and one Si, with the protons on and beside the graft free to move. In it O97 is bonded to H101 and Si73; H101 is bonded to O97; O104 is bonded to Si81, Zn117 and In110; O105 is bonded to H112 and Si82; O111 is bonded to H113 and In110; H112 is bonded to O105; H113 is bonded to O111; O114 is bonded to H116, In110 and Zn117; H116 is bonded to O114; Zn117 is bonded to C119, O104 and O114.", "eV": {"r²SCAN+rVV10": -2.17, "HSE06-D3(BJ)": -2.1, "rev-vdW-DF2": -1.87, "RPBE": -1.44}, "agreement": "The slab's 3 methods with dispersion agree on the sign, and span 0.30 eV, or 14% of r²SCAN+rVV10's value. RPBE, without dispersion, has the same sign as r²SCAN+rVV10."}, {"quantity": "reaction energy before anything leaves", "definition": "The energy of the path's end less that of the reactants apart.", "eV": {"r²SCAN+rVV10": -1.69, "HSE06-D3(BJ)": -1.65, "rev-vdW-DF2": -1.46, "RPBE": -0.61}, "agreement": "The slab's 3 methods with dispersion agree on the sign, and span 0.23 eV, or 14% of r²SCAN+rVV10's value. RPBE, without dispersion, has the same sign as r²SCAN+rVV10.", "zero_point_term_to_add_eV": {"r²SCAN+rVV10": 0.08}}, {"quantity": "desorption energy of what leaves", "definition": "The energy of the products apart less that of the path's end. It includes the surface's relaxation afterwards, and no barrier to it was searched for.", "eV": {"r²SCAN+rVV10": 0.2, "HSE06-D3(BJ)": 0.21, "rev-vdW-DF2": 0.18, "RPBE": -0.24}, "agreement": "The slab's 3 methods with dispersion agree on the sign, and span 0.03 eV, or 15% of r²SCAN+rVV10's value. RPBE, without dispersion, has the opposite sign to r²SCAN+rVV10.", "zero_point_term_to_add_eV": {"r²SCAN+rVV10": -0.03}}], "rate_constants": {"about": "log₁₀ of rates in s⁻¹ over one saddle at one site, by harmonic transition-state theory. Each takes its method's energies, and r²SCAN+rVV10's quantum vibrations of the atoms that the zero-point terms cover, with those under 50 cm⁻¹ raised to that. The spread is that of the methods with dispersion. It isn't the whole error, since tunnelling, other paths, anharmonic motion and the other atoms' entropy are left out. None is given where a barrier is too low for the theory, or from a molecule that the method binds by under 3kT. They haven't been checked against measurements, and aren't rates of growth or etching.", "tables": [{"of": "From the gas over the saddle. It's for a free site and an ideal gas at 1 Torr, and holds while adsorbed molecules mostly desorb again. None is given where they would mostly fill the site.", "rates": [{"celsius": 100, "log10_per_second": {"r²SCAN+rVV10": 1.9, "HSE06-D3(BJ)": 0.7, "rev-vdW-DF2": -0.9, "RPBE": -16.4}, "spread_in_decades": 2.8}, {"celsius": 200, "log10_per_second": {"r²SCAN+rVV10": 1.6, "HSE06-D3(BJ)": 0.6, "rev-vdW-DF2": -0.7, "RPBE": -12.9}, "spread_in_decades": 2.3}, {"celsius": 300, "log10_per_second": {"r²SCAN+rVV10": 1.4, "HSE06-D3(BJ)": 0.6, "rev-vdW-DF2": -0.5, "RPBE": -10.6}, "spread_in_decades": 1.9}, {"celsius": 400, "log10_per_second": {"r²SCAN+rVV10": 1.2, "HSE06-D3(BJ)": 0.6, "rev-vdW-DF2": -0.3, "RPBE": -9.0}, "spread_in_decades": 1.5}]}, {"of": "From the adsorbed complex over the saddle. The molecule can desorb instead, so this doesn't rank gases by how readily they react.", "rates": [{"celsius": 100, "log10_per_second": {"r²SCAN+rVV10": 4.3, "HSE06-D3(BJ)": 3.3, "rev-vdW-DF2": 4.6, "RPBE": null}, "spread_in_decades": 1.3}, {"celsius": 200, "log10_per_second": {"r²SCAN+rVV10": 6.0, "HSE06-D3(BJ)": 5.2, "rev-vdW-DF2": 6.2, "RPBE": null}, "spread_in_decades": 1.0}, {"celsius": 300, "log10_per_second": {"r²SCAN+rVV10": 7.1, "HSE06-D3(BJ)": 6.4, "rev-vdW-DF2": 7.3, "RPBE": null}, "spread_in_decades": 0.9}, {"celsius": 400, "log10_per_second": {"r²SCAN+rVV10": 7.9, "HSE06-D3(BJ)": 7.3, "rev-vdW-DF2": 8.0, "RPBE": null}, "spread_in_decades": 0.7}]}, {"of": "Backwards from the path's end over the saddle. The molecule can desorb instead, so this doesn't rank gases by how readily they react.", "rates": [{"celsius": 100, "log10_per_second": {"r²SCAN+rVV10": -7.9, "HSE06-D3(BJ)": -8.5, "rev-vdW-DF2": -7.6, "RPBE": null}, "spread_in_decades": 0.9}, {"celsius": 200, "log10_per_second": {"r²SCAN+rVV10": -3.8, "HSE06-D3(BJ)": -4.2, "rev-vdW-DF2": -3.6, "RPBE": null}, "spread_in_decades": 0.6}, {"celsius": 300, "log10_per_second": {"r²SCAN+rVV10": -1.1, "HSE06-D3(BJ)": -1.4, "rev-vdW-DF2": null, "RPBE": null}}, {"celsius": 400, "log10_per_second": {"r²SCAN+rVV10": null, "HSE06-D3(BJ)": 0.5, "rev-vdW-DF2": null, "RPBE": null}}]}]}, "notes": ["In the search for the lowest product the protons around the graft could move. So its bridging O usually keeps an H, with a neighbouring group having lost one instead, and the graft can gain a further bond to the surface. The equation shows neither.", "HSE06-D3(BJ)'s exact exchange is on VASP's coarser grid (PRECFOCK = Fast). "], "states": {"about": "All of these are r²SCAN+rVV10's, unless a key names another method. An atom's number is its place in the cell, and a bonded neighbour is any atom within about 1.3 times the sum of the covalent radii, which at a saddle can be a mere contact. Energies count from the surface before the step, with any arriving gas far away. An imaginary wavenumber is from DFT's curvature along a direction that the optimiser's model gave, so its size is roughly a lower limit. Stiff vibrations are the harmonic ones above 1300 cm⁻¹, of the atoms around the reacting bonds alone. A slab's gap and edges are those of the whole thin slab at its k-points, surface states and underside included, so they aren't the material's own. Where a molecule has no bound empty level, its LUMO is a state of its box. The dipole is the whole cell's, and is positive where its positive end is on top. Bader's charges are from VASP's smooth valence density, in basins that critic2 found, and in tests lay up to 0.23 e from those of our DFT code (about 6% of Si's, and 10% of H's). ", "in_order": [{"state": "the surface before the step", "is": "a minimum", "lengths_Å": {"O111–H113": 0.96}, "stiff_vibrations_per_cm": [3340, 3817], "bonded_neighbours_Å": {"O111": "H113 0.96, In110 2.00", "H113": "O111 0.96"}, "bader_charges_e": {"O111": -1.27, "H113": 0.66}, "gap_eV": {"r²SCAN+rVV10": 5.02, "HSE06-D3(BJ)": 6.17}, "band_edges_from_the_vacuum_eV": {"r²SCAN+rVV10": {"highest_filled": -7.62, "lowest_empty": -2.6}, "HSE06-D3(BJ)": {"highest_filled": -8.5, "lowest_empty": -2.33}}, "dipole_e_Å": 0.23}, {"state": "the arriving gas", "is": "a molecule of ZnC₄H₁₀", "lengths_Å": {"Zn117–C126": 1.93}, "bonded_neighbours_Å": {"Zn117": "C119 1.93, C126 1.93", "C126": "H131 1.10, H130 1.10, C125 1.53, Zn117 1.93"}, "bader_charges_e": {"Zn117": 0.74, "C126": -0.28}, "homo_lumo_gap_eV": {"r²SCAN+rVV10": 5.14, "HSE06-D3(BJ)": 5.56}}, {"state": "the adsorbed complex", "is": "a minimum off the path, the lowest that was found with the gas whole, which may lie at another site", "energy_eV": -0.78, "lengths_Å": {"Zn117–C126": 1.99, "Zn117–O114": 2.22, "C126–H115": 1.88}, "bonded_neighbours_Å": {"O114": "H116 0.96, In110 2.03, Zn117 2.22", "H115": "O104 1.01", "Zn117": "C119 1.97, C126 1.99, O114 2.22", "C126": "H131 1.10, H130 1.10, C125 1.53, Zn117 1.99"}, "bader_charges_e": {"O114": -1.28, "H115": 0.67, "Zn117": 0.89, "C126": -0.33, "sum over the atoms from the gas": 0.06}, "gap_eV": {"r²SCAN+rVV10": 3.18, "HSE06-D3(BJ)": 3.99}, "dipole_e_Å": 0.22, "other_bonds_since_the_reactants": "O114–Zn117 formed"}, {"state": "the path's start", "is": "a minimum", "energy_eV": -0.72, "lengths_Å": {"H113–C126": 2.55, "Zn117–O111": 3.85, "O111–H113": 0.96, "Zn117–C126": 1.94}}, {"state": "the saddle", "is": "a saddle", "energy_eV": -0.08, "lengths_Å": {"H113–C126": 1.54, "Zn117–O111": 2.88, "O111–H113": 1.14, "Zn117–C126": 2.09}, "angles_deg": {"O111–H113–C126": 172, "Zn117–C126–H113": 70, "H113–O111–Zn117": 40, "C126–Zn117–O111": 63}, "imaginary_wavenumber_per_cm": 569, "bonded_neighbours_Å": {"O111": "H112 1.03, H113 1.14, In110 2.05", "H113": "O111 1.14", "Zn117": "C119 1.96, C126 2.09, O105 2.12", "C126": "H131 1.10, H130 1.10, C125 1.53, Zn117 2.09"}, "bader_charges_e": {"O111": -1.28, "H113": 0.54, "Zn117": 0.93, "C126": -0.36}, "gap_eV": {"r²SCAN+rVV10": 2.64, "HSE06-D3(BJ)": 3.46}, "dipole_e_Å": 0.09, "other_bonds_since_the_reactants": "O105–Zn117 and O111–H112 formed, and O105–H112 parted"}, {"state": "the path's end", "is": "a minimum", "energy_eV": -1.69, "lengths_Å": {"H113–C126": 1.09, "Zn117–O111": 2.11, "O111–H113": 4.29, "Zn117–C126": 4.13}, "bonded_neighbours_Å": {"O111": "H112 0.98, In110 2.04, Zn117 2.11", "H113": "C126 1.09", "Zn117": "O105 1.89, O111 2.11, C119 1.93", "C126": "H130 1.09, H131 1.09, H113 1.09, C125 1.52"}, "bader_charges_e": {"O111": -1.26, "H113": -0.07, "Zn117": 1.01, "C126": 0.12}, "gap_eV": {"r²SCAN+rVV10": 3.29, "HSE06-D3(BJ)": 4.11}, "dipole_e_Å": 0.27, "other_bonds_since_the_reactants": "O105–Zn117 and O111–H112 formed, and O105–H112 parted"}, {"state": "the surface after the step", "is": "a minimum", "lengths_Å": {"Zn117–O111": 2.12}, "bonded_neighbours_Å": {"O111": "H112 0.97, In110 2.04, Zn117 2.12", "Zn117": "O105 1.89, O111 2.12, C119 1.93"}, "bader_charges_e": {"O111": -1.25, "Zn117": 1.0}, "gap_eV": {"r²SCAN+rVV10": 3.12, "HSE06-D3(BJ)": 3.92}, "band_edges_from_the_vacuum_eV": {"r²SCAN+rVV10": {"highest_filled": -5.97, "lowest_empty": -2.86}, "HSE06-D3(BJ)": {"highest_filled": -6.51, "lowest_empty": -2.59}}, "dipole_e_Å": 0.26, "other_bonds_since_the_reactants": "O105–Zn117 and O111–H112 formed, and O105–H112 parted"}, {"state": "the leaving gas", "is": "a molecule of C₂H₆", "lengths_Å": {"H113–C126": 1.09}, "bonded_neighbours_Å": {"H113": "C126 1.09", "C126": "H113 1.09, H130 1.09, H131 1.09, C125 1.52"}, "bader_charges_e": {"H113": -0.03, "C126": 0.14}, "homo_lumo_gap_eV": {"r²SCAN+rVV10": 8.34, "HSE06-D3(BJ)": 8.77}}]}, "structures": {"about": "Positions in Å of the reacting groups and the atoms that hold them, with the vacuum along +z. The slab is periodic in its plane, so two bonded atoms may be printed a cell apart. The minima and saddles are r²SCAN+rVV10's.", "the path's start": "O105 1.02 14.79 14.30; In110 2.79 11.24 15.06; O111 2.44 13.05 15.83; H112 1.58 14.15 14.79; H113 3.22 13.46 16.23; Zn117 3.46 16.76 15.57; C118 0.94 18.26 15.27; C119 2.30 18.26 15.97; H120 0.33 19.14 15.52; H121 1.04 18.26 14.18; H122 0.35 17.38 15.53; H123 2.16 18.29 17.06; H124 2.86 19.17 15.72; C125 5.29 14.67 16.60; C126 4.72 15.31 15.32; H127 4.51 14.33 17.30; H128 5.93 13.81 16.38; H129 5.89 15.38 17.16; H130 5.56 15.71 14.74; H131 4.25 14.56 14.67", "the saddle": "O105 1.24 14.83 14.36; In110 2.82 11.24 15.02; O111 2.51 13.14 15.72; H112 1.82 13.61 15.11; H113 3.27 13.98 15.64; Zn117 2.63 16.00 15.44; C118 0.75 18.23 15.33; C119 2.00 17.75 16.06; H120 0.42 19.23 15.65; H121 0.90 18.28 14.25; H122 -0.10 17.56 15.50; H123 1.83 17.71 17.14; H124 2.82 18.46 15.92; C125 5.13 14.71 16.85; C126 4.45 14.96 15.51; H127 4.85 13.74 17.27; H128 6.22 14.73 16.77; H129 4.84 15.46 17.59; H130 4.81 15.93 15.11; H131 4.81 14.26 14.75", "the path's end": "O105 1.08 14.80 14.29; In110 2.86 11.19 15.11; O111 2.22 12.95 15.92; H112 1.40 13.02 15.40; H113 5.81 15.06 14.86; Zn117 2.39 15.04 15.63; C118 3.84 17.53 15.94; C119 3.37 16.30 16.71; H120 4.34 18.25 16.60; H121 4.55 17.28 15.15; H122 3.00 18.06 15.47; H123 2.69 16.59 17.53; H124 4.22 15.79 17.19; C125 6.24 13.63 16.44; C126 6.52 14.91 15.68; H127 6.39 12.75 15.81; H128 6.90 13.53 17.31; H129 5.20 13.60 16.81; H130 6.45 15.80 16.32; H131 7.52 14.90 15.24"}, "notes_on_the_results": {"doubts": ["By the path's end, O105–H112 parted too. The equation doesn't show that, and the energies include it.", "The prepared hydroxide is metastable. "]}, "run_times": ["search for the lowest product with the learned potential PET-MAD and D3(BJ), 4 runs (121 to 131 atoms): 471 to 706 s each on 16 vCPUs (AMD EPYC, Intel Xeon).", "first guesses at the step's saddles with the learned potential PET-MAD and D3(BJ), 4 runs (121 to 131 atoms): 324 to 639 s each on 16 vCPUs (AMD EPYC, Intel Xeon).", "relaxations with a learned potential, and not DFT, 5 runs (116 to 131 atoms): 22 to 72 s each on one shared H100.", "checks of the proposed structures with the learned potential PET-MAD and D3(BJ), 5 runs (121 to 131 atoms): 50 to 498 s each on 8 vCPUs (AMD EPYC, Intel Xeon).", "r²SCAN+rVV10 relaxation in VASP, with the learned potential PET-MAD choosing the steps (112 atoms): 765 s on 16 vCPUs (AMD EPYC).", "r²SCAN+rVV10 single point in VASP, after a rough start in RPBE, 30 runs (112 to 131 atoms): 227 to 1,391 s each on 32 vCPUs (AMD EPYC, Intel Xeon).", "r²SCAN+rVV10 relaxation of a molecule in VASP, with the learned potential PET-MAD choosing the steps, 7 runs (3 to 15 atoms): 92 to 7,446 s each on 8 vCPUs (AMD EPYC, Intel Xeon).", "r²SCAN+rVV10 single point of a molecule in VASP, after a rough start in RPBE, 5 runs (3 to 15 atoms): 86 to 295 s each on 8 vCPUs (AMD EPYC, Intel Xeon).", "r²SCAN+rVV10 relaxation in VASP, with the learned potential PET-MAD choosing the steps, 26 runs (116 to 131 atoms): 259 to 1,747 s each on 32 vCPUs (AMD EPYC, Intel Xeon).", "search for the step's paths with the learned potential PET-MAD and D3(BJ) (131 atoms): 5,097 s on 16 vCPUs (Intel Xeon).", "searches for saddles and their ends with a learned potential, and not DFT, 3 runs (131 atoms): 35 to 227 s each on one shared H100.", "turning groups about their bonds, with no energies: 3 s on 4 vCPUs (Intel Xeon).", "r²SCAN+rVV10 search for saddles and their ends in VASP, with the learned potential PET-MAD choosing the steps (131 atoms): 32,479 s on 32 vCPUs (Intel Xeon).", "relaxations with the learned potential PET-MAD and D3(BJ), 2 runs (123 atoms): 120 to 266 s each on 16 vCPUs (AMD EPYC).", "rev-vdW-DF2 single point in VASP, after a rough start in RPBE, 6 runs (116 to 131 atoms): 201 to 468 s each on 16 vCPUs (AMD EPYC, Intel Xeon).", "RPBE single point in VASP, after a rough start in RPBE, 6 runs (116 to 131 atoms): 153 to 479 s each on 16 vCPUs (AMD EPYC, Intel Xeon).", "HSE06-D3(BJ) single point in VASP, after a rough start in RPBE, 6 runs (116 to 131 atoms): 437 to 649 s each on 32 vCPUs (AMD EPYC, Intel Xeon).", "rev-vdW-DF2 single point of a molecule in VASP, after a rough start in RPBE, 2 runs (8 to 15 atoms): 41 to 184 s each on 8 vCPUs (AMD EPYC, Intel Xeon).", "RPBE single point of a molecule in VASP, after a rough start in RPBE, 2 runs (8 to 15 atoms): 20 to 129 s each on 8 vCPUs (AMD EPYC, Intel Xeon).", "HSE06-D3(BJ) single point of a molecule in VASP, after a rough start in RPBE, 2 runs (8 to 15 atoms): 27 to 168 s each on 8 vCPUs (AMD EPYC, Intel Xeon).", "r²SCAN+rVV10 force constants by finite differences in VASP, 5 runs (116 to 131 atoms): 3,536 to 13,572 s each on 32 vCPUs (AMD EPYC, Intel Xeon).", "r²SCAN+rVV10 force constants by finite differences in VASP, 2 runs (8 to 15 atoms): 1,357 to 8,311 s each on 8 vCPUs (AMD EPYC, Intel Xeon)."]}